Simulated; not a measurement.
{"series": "Permittivity and gap: Ruddlesden–Popper A₂TiO₄, stress-free", "what_changes": "A", "about": "These values are gathered from the members' own records, and the series may have further members that aren't given here. A pair of members is compared in the methods that have both. The methods disagree on it if two put it in opposite orders, each by more than any stated margin, and it's otherwise too close to tell if one is within that margin. Signs are counted likewise. A percentage is null where the mean size is within the margin. Agreement between methods doesn't show that they're right.", "quantities": [{"quantity": "1000 over the mean static permittivity", "methods_and_checks": ["DFT in VASP at 0 K, in small ordered cells, from structures that the learned potential PET-MAD proposed. Each functional has its own relaxations. A ferroelectric cell's permittivity is that of one frozen domain. So a dopant or strain that makes it more polar can lower it here, and yet raise it at room temperature, by bringing the Curie point nearer. No such permittivity has a check against measurements. Of the checks against measurements that bear on such cells, r²SCAN+rVV10 passed 2 and missed 2, as the members' records say."], "members": [{"member": "Ba", "note": "Its own record lists a doubt.", "r²SCAN+rVV10": 13.8, "PBEsol": 10.1, "LDA": 4.4}, {"member": "Ca", "r²SCAN+rVV10": 18.2, "PBEsol": 15.7, "LDA": 20.7}, {"member": "Sr", "r²SCAN+rVV10": 18.8, "PBEsol": 15.4, "LDA": 19.5}], "agreement": {"margin": 0.4, "all methods": {"on_each_member's_sign": {"agree": 3, "disagree": 0}, "on_each_pair's_order": {"agree": 2, "disagree": 1}}, "PBEsol against r²SCAN+rVV10": {"on_each_member's_sign": {"agree": 3, "disagree": 0}, "on_each_pair's_order": {"agree": 2, "disagree": 0, "too_close_to_tell": 1}, "mean_difference": -3.2, "mean_absolute_difference_as_percent_of_the_mean_size": 18.9, "mean_absolute_difference_in_changes_between_members_as_percent_of_their_mean_size": 24.0}, "LDA against r²SCAN+rVV10": {"on_each_member's_sign": {"agree": 3, "disagree": 0}, "on_each_pair's_order": {"agree": 2, "disagree": 1}, "mean_difference": -2.07, "mean_absolute_difference_as_percent_of_the_mean_size": 24.8, "mean_absolute_difference_in_changes_between_members_as_percent_of_their_mean_size": 238.0}}}, {"quantity": "the permittivity between fields of ±1 MV/cm along the most polarisable axis", "methods_and_checks": ["DFT in VASP at 0 K, in small ordered cells, from structures that the learned potential PET-MAD proposed. Each functional has its own relaxations. Of the checks against measurements that bear on such cells, r²SCAN+rVV10 passed none and missed 1, as the members' records say."], "members": [{"member": "Ba", "note": "The field switches it in r²SCAN+rVV10. Its own record lists a doubt.", "r²SCAN+rVV10": 163.0, "PBEsol": 165.0, "LDA": 128.0}, {"member": "Ca", "r²SCAN+rVV10": 70.3, "PBEsol": 80.8, "LDA": 61.8}, {"member": "Sr", "r²SCAN+rVV10": 67.4, "PBEsol": 82.1, "LDA": 65.8}], "agreement": {"margin": 3.8, "all methods": {"on_each_member's_sign": {"agree": 3, "disagree": 0}, "on_each_pair's_order": {"agree": 2, "disagree": 0, "too_close_to_tell": 1}}, "PBEsol against r²SCAN+rVV10": {"on_each_member's_sign": {"agree": 3, "disagree": 0}, "on_each_pair's_order": {"agree": 2, "disagree": 0, "too_close_to_tell": 1}, "mean_difference": 9.07, "mean_absolute_difference_as_percent_of_the_mean_size": 9.0, "mean_absolute_difference_in_changes_between_members_as_percent_of_their_mean_size": 13.3}, "LDA against r²SCAN+rVV10": {"on_each_member's_sign": {"agree": 3, "disagree": 0}, "on_each_pair's_order": {"agree": 2, "disagree": 0, "too_close_to_tell": 1}, "mean_difference": -15.0, "mean_absolute_difference_as_percent_of_the_mean_size": 15.0, "mean_absolute_difference_in_changes_between_members_as_percent_of_their_mean_size": 34.9}}}, {"quantity": "the gap, in eV", "methods_and_checks": ["DFT in VASP at 0 K, in small ordered cells, from structures that the learned potential PET-MAD proposed. Each functional has its own relaxations, but for the hybrids and any G₀W₀, which are on the r²SCAN+rVV10 structures. Of the checks against measurements that bear on such cells, HSE06 passed 1 and missed none, as the members' records say."], "members": [{"member": "Ba", "note": "Its own record lists a doubt.", "r²SCAN+rVV10": 2.39, "PBEsol": 1.91, "LDA": 1.72, "HSE06": 3.53, "dielectric-dependent hybrid": 3.75}, {"member": "Ca", "r²SCAN+rVV10": 2.84, "PBEsol": 2.4, "LDA": 2.4, "HSE06": 4.02, "dielectric-dependent hybrid": 4.27}, {"member": "Sr", "r²SCAN+rVV10": 2.43, "PBEsol": 2.0, "LDA": 1.99, "HSE06": 3.55, "dielectric-dependent hybrid": 3.82, "G₀W₀": 4.24}], "agreement": {"margin": 0.02, "all methods": {"on_each_member's_sign": {"agree": 3, "disagree": 0}, "on_each_pair's_order": {"agree": 2, "disagree": 0, "too_close_to_tell": 1}}, "PBEsol against r²SCAN+rVV10": {"on_each_member's_sign": {"agree": 3, "disagree": 0}, "on_each_pair's_order": {"agree": 3, "disagree": 0}, "mean_difference": -0.45, "mean_absolute_difference_as_percent_of_the_mean_size": 17.6, "mean_absolute_difference_in_changes_between_members_as_percent_of_their_mean_size": 11.1}, "LDA against r²SCAN+rVV10": {"on_each_member's_sign": {"agree": 3, "disagree": 0}, "on_each_pair's_order": {"agree": 3, "disagree": 0}, "mean_difference": -0.517, "mean_absolute_difference_as_percent_of_the_mean_size": 20.2, "mean_absolute_difference_in_changes_between_members_as_percent_of_their_mean_size": 51.1}, "HSE06 against r²SCAN+rVV10": {"on_each_member's_sign": {"agree": 3, "disagree": 0}, "on_each_pair's_order": {"agree": 2, "disagree": 0, "too_close_to_tell": 1}, "mean_difference": 1.15, "mean_absolute_difference_as_percent_of_the_mean_size": 44.9, "mean_absolute_difference_in_changes_between_members_as_percent_of_their_mean_size": 13.3}, "dielectric-dependent hybrid against r²SCAN+rVV10": {"on_each_member's_sign": {"agree": 3, "disagree": 0}, "on_each_pair's_order": {"agree": 3, "disagree": 0}, "mean_difference": 1.39, "mean_absolute_difference_as_percent_of_the_mean_size": 54.6, "mean_absolute_difference_in_changes_between_members_as_percent_of_their_mean_size": 15.6}}}]}